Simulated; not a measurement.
{"formula": "Mg2SiO4", "space_group": "Cmc2_1", "property": "point defect", "of": {"defect": "interstitial Si"}, "method": {"name": "DD-RSH-CAM supercell at one k-point, with the atoms held where r²SCAN left them after a search in PBEsol, and corrected for its size", "program": "VASP 6.6.1, with our DFT code for the band gap and the permittivities, and pydefect 0.10.1 for the correction"}, "notes": ["Charges from +4 to 0 were calculated, in a supercell of 112 atoms whose images lie 10.9 Å apart. There, at one mean-value k-point, away from Γ, VASP relaxed 19 defect structures with PBEsol, and then, with r²SCAN, the best at each charge that the defect held. A relaxation stops, often at its first step in the second functional, once it is predicted to gain under 4 meV more in the first or 8 meV in the second, and that gain is counted. One that runs out of steps may have up to 50 meV left. The size correction (after Kumagai and Oba) uses a static permittivity of 10.6 to 18.4 by axis.", "Only its likeliest places were calculated, so a lower one may have been missed. Only the nearest neighbours are listed, so longer bonds may be left out.", "In our tests on nine oxides of Zn, Cd or main-group metals, DD-RSH-CAM's gap was always wider than the measured one, by 0.7 eV on average. So this gap may be too wide, and levels may lie nearer one edge or both than is given.", "The remaining notes are on the crystal's structure and ground state.", "The gap in r²SCAN is typically 20 to 30% too narrow, by our tests."], "caution": "Some of these results are doubtful; see the notes after them.", "values": {"host_band_gap_eV": 8.7, "stable_charges": [4, 2, 0], "further_charges_may_be_stable": true, "transition_levels": [{"charges": "+4/+2", "above_valence_band_eV": 4.03, "below_conduction_band_eV": 4.67}, {"charges": "+2/0", "above_valence_band_eV": 6.17, "below_conduction_band_eV": 2.54}]}, "structure": {"cell": {"a": 2.765, "b": 9.376, "c": 9.366}, "sites": [["Mg", "4a", 0, 0.1091, 0], ["Mg", "4a", 0, 0.3613, 0.169], ["Si", "4a", 0, 0.373, 0.8143], ["O", "4a", 0, 0.0061, 0.253], ["O", "4a", 0, 0.2477, 0.361], ["O", "4a", 0, 0.2946, 0.642], ["O", "4a", 0, 0.4548, 0.9776]], "relaxed_in": "r²SCAN", "starting_structure": "a calculated one from the Materials Project"}, "ground_state": {"method": "r²SCAN", "program": "our DFT code", "energy_above_hull_meV_per_atom": 208, "magnetic_order": "none"}, "notes_on_the_results": {"notes": ["VASP then ran DD-RSH-CAM on five of the defect's structures and on the perfect cell, with the atoms held. Those are the states that were stable in r²SCAN or might become so, and the hybrid hasn't tested any other charge. The valence-band top is the perfect cell's highest level, moved by r²SCAN's step from its k-point to the true top, and the gap of 8.7 eV is DD-RSH-CAM's by our DFT code. DD-RSH-CAM's share of exact exchange falls from 100% at short range to 32% at long range, which is the inverse of the crystal's electronic permittivity, and is half way between at 0.3 Å.", "As the Fermi level rises through the gap, the defect's charge goes from +4 to +2, then 0. (+4/+2) lies 4.03 eV above the valence-band top and 4.67 eV below the conduction-band bottom. It takes more than one electron at once (negative U), and there the charge +3 lies 0.55 eV higher. (+2/0) lies 6.17 eV above the valence-band top and 2.54 eV below the conduction-band bottom. It takes more than one electron at once (negative U), and there the charge +1 lies 0.52 eV higher. No negative state was found to be stable in the gap.", "Counting from the valence-band top, the study from r²SCAN's energies, in HSE06's gap of 6.7 eV, has (+4/+2) at 2.77 eV; (+2/0) at 4.84 eV. That puts (+4/+2) 3.97 eV and (+2/0) 1.90 eV below HSE06's conduction-band bottom.", "At a charge of +2, it has 4 O at 1.65 to 1.75 Å. At a charge of 0, it has 3 O at 1.77 to 1.99 Å and 1 Si at 2.09 Å, and one Si atom has moved 0.8 Å away from it. At a charge of +4, it has 4 O at 1.59 to 1.62 Å.", "At a charge of +2, DD-RSH-CAM leaves a force of 1.0 eV/Å, net of any in the perfect cell, on an atom, so that state might gain up to some tenths of an eV by relaxing.", "No run was made at a negative charge, since the search stops where PBEsol shows no level of the defect's own for more electrons, so such a state isn't ruled out.", "The remaining notes are on the crystal's structure and ground state.", "The crystal lies 208 meV per atom above another structure of this formula, a measured one (COD 9014297) in space group Pnma."], "on_the_method": {"known_error": "This sort of defect wasn't checked systematically, but donors' levels deeper than 0.1 eV were 0.4 eV from measured ones on average, and anion vacancies' 0.2 eV."}}, "run_times": {"this_property": ["Our DFT code, r²SCAN DFPT permittivity and Born charges with their ground state (14 atoms, 80 k-points, further k-points of its own for the field's response): 10 s on 16 vCPUs (AMD EPYC).", "Our DFT code, RPA@r²SCAN dielectric matrix at one q-point with its ground state (14 atoms, 5 k-points, 1,089 empty bands, 150 eV screening cutoff): 13 s on 16 vCPUs (Intel Xeon).", "Our DFT code, DD-RSH-CAM single point (14 atoms, 40 k-points): 19 s on 16 vCPUs (AMD EPYC).", "Our DFT code, DD-RSH-CAM's screened stand-in single point with band energies (14 atoms, 40 k-points, bands at 1 k-point): 23 s on 16 vCPUs (AMD EPYC).", "Our DFT code, r²SCAN single point (14 atoms, 80 k-points): 11 s on 4 vCPUs (AMD EPYC).", "Our DFT code, HSE06 single point with band energies (14 atoms, 40 k-points, bands at 1 k-point): 22 s on 16 vCPUs (AMD EPYC).", "Our DFT code, r²SCAN single point with band energies (14 atoms, 225 k-points, bands at 4 k-points): 17 s on 4 vCPUs (AMD EPYC).", "Our DFT code, r²SCAN DFPT Γ-point phonons, permittivity and Born charges with their ground state (14 atoms, 80 k-points, further k-points of its own for the field's response): 29 s on 16 vCPUs (AMD EPYC).", "pydefect, finite-size charge corrections, 22 runs: 1 to 3 s each on 4 vCPUs (AMD EPYC), summing to 48 s.", "Its runs, timed or not, include those on the perfect crystal, and the semilocal search for the defect's structures."]}}